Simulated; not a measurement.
{"formula": "MnGa3", "space_group": "Pnma", "property": "relaxed structure and formation energy", "method": {"name": "r²SCAN", "program": "dft", "known_error": "On magnetic metals in our tests, it missed measured formation enthalpies by 0.08 eV per atom and volumes by 2% on average. Its competing phases and elements may have used any of our builds. Put on one zero, their energies agreed within 0.13 meV per atom in nine of ten, but about one magnetic run in fifty ended in another state."}, "notes": ["The hull is built from a list of measured and predicted phases of these elements, in the same method. Most of those were relaxed by a learned potential and then loosely by DFT, which in a few left the potential's cell as it was.", "In our tests the cohesive energies of 22 transition metals missed by 0.4 eV per atom on average, and a compound carries its elements' errors in proportion.", "The states at the Fermi level are averaged over about 0.1 eV.", "A label such as Ga1 counts that element's sites, in the structure's order.", "The formation energy is relative to antiferromagnetic δ-Mn (lower in r²SCAN than its usual form) and α-Ga.", "r²SCAN can give a metal moments that are too large, or that the real one lacks, and can choose the wrong order."], "values": {"formation_energy_eV_per_atom": -0.078, "energy_above_hull_meV_per_atom": 77, "cohesive_energy_eV_per_atom": 3.01, "band_gap_eV": 0.0, "states_at_fermi_level_per_eV_per_atom": 0.32, "unenhanced_sommerfeld_coefficient_mJ_per_K2_per_mol_of_atoms": 0.76, "density_g_per_cm3": 6.92, "volume_Å3_per_atom": 15.85, "magnetic_order": "antiferromagnetic", "kind_of_order_is_decided_in_this_method": true, "net_moment_μB_per_formula_unit": 0.0, "dimensions_of_bonding": 3, "is_polar": false, "nearest_neighbours_Å": {"Mn–Ga": 2.46}, "neighbours": {"Mn": "9 Ga at 2.46 to 2.76 Å", "Ga1": "3 Mn (1 at 2.61, 1 at 2.65 and 1 at 2.67 Å) and 10 Ga at 2.79 to 3.34 Å", "Ga2": "3 Mn (1 at 2.46, 1 at 2.56 and 1 at 2.76 Å) and 7 Ga at 2.56 to 3.28 Å"}, "shortest_distances_of_other_pairs_Å": {"Mn–Mn": 3.33}, "lowest_mixture_of_other_formulas": [{"formula": "MnGa4", "space_group": "Im-3m", "share_of_atoms": 0.833, "formation_energy_eV_per_atom": -0.14, "structure_is_from": "the Materials Project"}, {"formula": "MnGa", "space_group": "P4/mmm", "share_of_atoms": 0.167, "formation_energy_eV_per_atom": -0.236, "structure_is_from": "the Materials Project"}], "energy_above_that_mixture_meV_per_atom": 77}, "structure": {"cell": {"a": 6.174, "b": 8.116, "c": 5.061}, "sites": [["Mn", "4c", 0.1548, 0.25, 0.1266], ["Ga", "4c", 0.5236, 0.25, 0.8752], ["Ga", "8d", 0.1852, 0.5292, 0.8964]], "relaxed_in": "r²SCAN", "before_relaxation": {"source": "a guess, made by putting other elements into a known structure and scaling its cell", "space_group": "Pnma", "cell": {"a": 6.738, "b": 7.503, "c": 4.901}, "sites": [["Mn", "4c", 0.1289, 0.25, 0.0557], ["Ga", "4c", 0.4896, 0.25, 0.9157], ["Ga", "8d", 0.1713, 0.5561, 0.8638]]}}, "notes_on_the_results": {"notes": ["DFT reaches this structure both by itself and after a learned potential has taken the relaxation's first steps. No distortion of lower symmetry was looked for, except any that an order of spins or orbitals brings, so the crystal may be unstable against one.", "Another structure of this formula, one built by analogy with a form of FeGa₃, in space group P4_2/mnm, lies 11 meV per atom below the crystal. That structure has a formation energy of −0.090 eV per atom and 16.6 Å³ per atom, and is listed with 16 atoms in its primitive cell. On its own mesh of k-points, that structure's gap is zero in r²SCAN."]}, "run_times": {"relaxation_and_ground_state": ["The learned potential PET-OMat, first guess at the structure, which DFT may not use (16 atoms): 11 s on 4 vCPUs (AMD EPYC).", "r²SCAN single point, 2 runs (16 atoms, 54 k-points, spin-polarised): 29 to 30 s each on 4 vCPUs (AMD EPYC).", "r²SCAN single point, 32 runs (spin-polarised): from 9 s (16 atoms, 192 k-points, light settings) to 59 s (32 atoms, 168 k-points) on 16 vCPUs, summing to 11 min.", "r²SCAN relaxation, 8 runs (spin-polarised): from 16 s (16 atoms, 72 k-points, 5 steps) to 72 s (32 atoms, 100 k-points, 6 steps) on 16 vCPUs, summing to 5.2 min.", "r²SCAN single point with band energies (16 atoms, 336 k-points, bands at 292 k-points, spin-polarised): 51 s on 16 vCPUs (AMD EPYC).", "Together these used 4.7 vCPU-hours."]}}